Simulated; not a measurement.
{"formula": "Cu5ZnGa2", "space_group": "P4/mmm", "property": "orbital make-up of the electronic states", "method": {"name": "r²SCAN, with Löwdin's projections of the states", "program": "our DFT code", "known_error": "In our tests on 61 crystals, our DFT code and VASP agreed within 0.05 eV on a centre and 1 point on a share nine times in ten, but another choice of orbitals often changes a share by 10 to 60% of itself, and typically moves a centre by 0.1 eV, or by 0.3 for an early metal's d and 0.7 for a metal's p."}, "notes": ["Our DFT code projects the states on free atoms' orbitals, made orthogonal by Löwdin's method, and our own script averages over energy, so counts and shares are approximate.", "A shell's centre is the mean energy of the middle 80% of its filled states, over all its element's atoms, and its marks are the means around their 10% and 90% points. Its count includes its share of the bonds, so a formally empty shell has one too.", "In our tests against measurement (in arXiv:1505.05245 and arXiv:2007.11150), r²SCAN put the d states of Zn and Cd 1.6 to 3.2 eV too high.", "Energies are from the Fermi level, and states are counted down to −12 eV, or −17 for Zn 3d, Ga 4s and Ga 4p. A shell may have gaps between its marks, so its centre is a mean and needn't be a level. Weight in a distant band can pull a mark far out, and the centre too.", "Densities of states are of both spins, and are converged to about 5%, except beside narrow peaks and in dips. Those at the Fermi level are averaged over about 0.1 eV, so beside a steep edge they take in its tail.", "The rest of the states lies in shells that aren't named, such as most elements' outer s, or in no orbital, as between the atoms. Most metals' empty p shells aren't projected on, so their neighbours' counts and shares take in part of that weight."], "structure": {"cell": {"a": 4.133, "c": 5.833}, "sites": [["Cu", "1a", 0, 0, 0], ["Cu", "4i", 0, 0.5, 0.2473], ["Zn", "1d", 0.5, 0.5, 0.5], ["Ga", "1b", 0, 0, 0.5], ["Ga", "1c", 0.5, 0.5, 0]], "relaxed_in": "r²SCAN", "starting_structure": "a calculated one from the Open Quantum Materials Database"}, "values": {"filled_shells": {"Cu 3d": {"electrons_per_atom": 9.8, "centre_eV": -3.56, "lower_mark_eV": -4.8, "upper_mark_eV": -2.4}, "Zn 3d": {"electrons_per_atom": 10.0, "centre_eV": -8.04, "lower_mark_eV": -8.3, "upper_mark_eV": -7.3}, "Ga 4s": {"electrons_per_atom": 1.4, "centre_eV": -7.47, "lower_mark_eV": -10.2, "upper_mark_eV": -1.8}, "Ga 4p": {"electrons_per_atom": 3.1, "centre_eV": -4.02, "lower_mark_eV": -7.8, "upper_mark_eV": -0.7}}, "states_at_the_fermi_level_per_eV_per_atom": 0.23, "mean_states_per_eV_per_atom_in_ranges_from_the_fermi_level": {"−1.5 to 0 eV": 0.3, "−0.3 to 0 eV": 0.24, "0 to 0.3 eV": 0.22, "0 to 1.5 eV": 0.19}, "shares_at_the_fermi_level_percent": {"Ga 4p": 42, "Cu 3d": 23, "Ga 4s": 8, "Zn 3d": 1, "the rest": 27}, "states_at_the_fermi_level_per_eV_per_atom_of_its_element": {"Cu 3d": 0.083, "Zn 3d": 0.009, "Ga 4s": 0.069, "Ga 4p": 0.38}}, "ground_state": {"method": "r²SCAN", "program": "our DFT code", "energy_above_hull_meV_per_atom": 32, "magnetic_order": "none"}, "notes_on_the_results": {"notes": ["Within 1.5 eV of the Fermi level the density of states, per eV and atom and averaged over about 0.1 eV, is highest (0.37) at −1.35 eV. Within 1.5 eV of the Fermi level it is lowest (0.16) at +0.95 eV."]}, "run_times": {"this_property": ["Our DFT code, r²SCAN single point with density of states (8 atoms, 486 k-points, 2,816-point k-mesh for the density of states): 38 s on 4 vCPUs (AMD EPYC)."]}}